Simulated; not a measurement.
{"formula": "La4AsN2", "space_group": "Cmcm", "property": "relaxed structure and formation energy", "method": {"name": "r²SCAN", "program": "dft", "known_error": "On compounds other than oxides and halides in our tests, it missed measured formation enthalpies by 0.06 eV per atom and volumes by 1.6% on average. Its competing phases and elements may have used any of our builds. Put on one zero, their energies agreed within 0.13 meV per atom in nine of ten, but about one magnetic run in fifty ended in another state."}, "notes": ["A learned potential took the relaxation's first steps, and DFT finished it. No distortion of lower symmetry was looked for, except any that an order of spins or orbitals brings, so the crystal may be unstable against one.", "The hull is built from a list of measured and predicted phases of these elements, in the same method. Most of those were relaxed by a learned potential and then loosely by DFT, which in a few left the potential's cell as it was.", "The states at the Fermi level are averaged over about 0.1 eV.", "A label such as La1 counts that element's sites, in the structure's order.", "The formation energy is relative to double hcp La, black As (not its usual form) and N₂ molecules.", "Our list of phases has no other structure of this formula, so none was compared."], "caution": "Some of these results are doubtful; see the notes after them.", "values": {"formation_energy_eV_per_atom": -1.355, "energy_above_hull_meV_per_atom": 61, "cohesive_energy_eV_per_atom": 5.38, "band_gap_eV": 0.0, "states_at_fermi_level_per_eV_per_atom": 0.49, "unenhanced_sommerfeld_coefficient_mJ_per_K2_per_mol_of_atoms": 1.16, "density_g_per_cm3": 6.78, "volume_Å3_per_atom": 23.03, "magnetic_order": "ferromagnetic", "kind_of_order_is_decided_in_this_method": false, "net_moment_μB_per_formula_unit": 0.44, "dimensions_of_bonding": 3, "is_polar": false, "nearest_neighbours_Å": {"La–N": 2.4, "La–As": 2.99}, "neighbours": {"La1": "4 N at 2.80 Å, 2 As at 3.41 Å and 12 La at 3.71 to 4.00 Å [LaN₄As₂ octahedron]", "La2": "2 N at 2.57 Å (142° apart), 2 As at 2.99 Å and 10 La (4 at 3.65, 4 at 3.87 and 2 at 4.00 Å)", "La3": "3 N (1 at 2.40 and 2 at 2.66 Å), 2 As at 3.15 Å and 10 La at 3.46 to 4.00 Å", "As": "8 La (2 at 2.99, 4 at 3.15 and 2 at 3.41 Å)", "N": "6 La at 2.40 to 2.80 Å"}, "lowest_mixture_of_other_formulas": [{"formula": "La4N3", "space_group": "R-3m", "share_of_atoms": 0.667, "formation_energy_eV_per_atom": -1.336, "structure_is_from": "OQMD"}, {"formula": "LaAs", "space_group": "Fm-3m", "share_of_atoms": 0.286, "formation_energy_eV_per_atom": -1.838, "structure_is_from": "the Materials Project"}, {"formula": "La", "share_of_atoms": 0.048}], "energy_above_that_mixture_meV_per_atom": 61}, "structure": {"cell": {"a": 4.002, "b": 12.695, "c": 12.694}, "sites": [["La", "4a", 0, 0, 0], ["La", "4c", 0, 0.4242, 0.25], ["La", "8f", 0, 0.2707, 0.6093], ["As", "4c", 0, 0.099, 0.25], ["N", "8f", 0, 0.3574, 0.0588]], "relaxed_in": "r²SCAN", "before_relaxation": {"source": "a calculated one from the Alexandria database", "space_group": "Cmcm", "cell": {"a": 3.988, "b": 12.702, "c": 12.687}, "sites": [["La", "4a", 0, 0, 0], ["La", "4c", 0, 0.4232, 0.25], ["La", "8f", 0, 0.271, 0.6094], ["As", "4c", 0, 0.0982, 0.25], ["N", "8f", 0, 0.3572, 0.0587]]}}, "notes_on_the_results": {"notes": ["Through its 2 As and 4 N, La1 shares edges with 12 La, and corners with 10 La (La–N/As–La 136 to 177°). Through its 2 As and 2 N, La2 shares edges with 6 La, and corners with 12 La (La–N/As–La 84 to 172°). Through its 2 As and 3 N, La3 shares edges with 9 La, and corners with 11 La (La–N/As–La 89 to 177°).", "The magnetic order is undecided, since no order with opposed spins was tried. DFT often gives a metal weak moments that the real one lacks, so this one's may not be real."]}, "run_times": {"relaxation_and_ground_state": ["The learned potential PET-MAD, first guess at the structure, which DFT may not use (14 atoms): 14 s on 4 vCPUs (AMD EPYC).", "r²SCAN single point, 4 runs (14 atoms): from 14 s (96 k-points, light settings) to 45 s (96 k-points, spin-polarised, light settings) on 4 vCPUs (AMD EPYC), summing to 2.4 min.", "r²SCAN single point, 2 runs (14 atoms): 16 s (324 k-points) and 38 s (288 k-points, spin-polarised) on 16 vCPUs (AMD EPYC).", "r²SCAN relaxation, 2 runs (14 atoms, 180 k-points): 18 s (6 steps) and 52 s (spin-polarised, 5 steps) on 16 vCPUs (AMD EPYC).", "r²SCAN single point with band energies (14 atoms, 288 k-points, bands at 124 k-points, spin-polarised): 68 s on 16 vCPUs (AMD EPYC).", "Together these used 62 vCPU-minutes."]}}